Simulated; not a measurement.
{"formula": "Ga2S3", "space_group": "Cm", "property": "band gap under pressure", "method": {"name": "r²SCAN+rVV10, from cells of slightly less and more volume with the shape and atoms relaxed, at 0 K", "program": "dft", "known_error": "In our tests of r²SCAN on nine mostly stiff crystals without moments, the gap's dE/d ln V was on average 1.0 eV from the measured one and its dE/dP 7 meV per GPa, though a soft crystal's error per GPa can be many times that."}, "notes": ["The remaining notes are on the crystal's structure and ground state.", "The gap in r²SCAN+rVV10 is typically 20 to 30% too narrow, by our tests."], "caution": "The crystal's structure or ground state is in some doubt; see the notes after the results.", "values": {"gap_slope_with_pressure_meV_per_GPa": 102, "gap_slope_with_log_volume_eV": -2.66, "least_direct_gap_slope_with_log_volume_eV": -2.73, "hydrostatic_bulk_modulus_GPa": 26.0}, "measured": ["Measured on Ga2S3 (Cc): bulk modulus 49 GPa (powder, high-pressure X-ray diffraction data of Lai et al.).", "Measured on Ga2S3 (Cc): bulk modulus 47 GPa (powder, high-pressure X-ray diffraction)."], "structure": {"cell": {"a": 15.758, "b": 3.666, "c": 8.907, "beta": 114.42}, "sites": [["Ga", "2a", 0, 0, 0], ["Ga", "2a", 0.0603, 0, 0.418], ["Ga", "2a", 0.296, 0, 0.6751], ["Ga", "2a", 0.6419, 0, 0.8133], ["S", "2a", 0.1999, 0, 0.4146], ["S", "2a", 0.2399, 0, 0.8783], ["S", "2a", 0.5289, 0, 0.5553], ["S", "2a", 0.5967, 0, 0.0264], ["S", "2a", 0.8942, 0, 0.7275], ["S", "2a", 0.9368, 0, 0.1767]], "relaxed_in": "r²SCAN+rVV10", "starting_structure": "a calculated one from the Alexandria database"}, "ground_state": {"method": "r²SCAN+rVV10", "program": "dft", "energy_above_hull_meV_per_atom": 21, "band_gap_eV": 1.96, "magnetic_order": "none"}, "notes_on_the_results": {"notes": ["With 2% less and more volume (steps of 0.02 in ln V), and the shape and atoms relaxed, the pressure changes by +0.55 and −0.49 GPa, which is a bulk modulus of 26.0 GPa. Each 1% of volume changes a by 0.70%, b by 0.10% and c by 0.28%, and the angles too.", "The r²SCAN+rVV10 gap changes by +54 meV when squeezed and by −52 meV when stretched, so dE/d ln V is −2.66 eV and dE/dP is 102.5 meV per GPa.", "The least direct gap changes by +56 meV when squeezed and by −53 meV when stretched, so its dE/d ln V is −2.73 eV and its dE/dP is 105.3 meV per GPa.", "The remaining notes are on the crystal's structure and ground state.", "The crystal lies 21 meV per atom above another structure of this formula, a measured one (COD 8101056) in space group Cc."]}, "run_times": {"this_property": ["r²SCAN+rVV10 relaxation in a fixed cell, 9 runs (10 atoms, 160 k-points): from 12 s (2 steps) to 23 s (5 steps) on 16 vCPUs (AMD EPYC), summing to 2.5 min.", "r²SCAN+rVV10 single point with band energies, 2 runs (10 atoms, 60 k-points): 7 s (bands at 50 k-points) and 8 s (bands at 57 k-points) on 16 vCPUs (AMD EPYC).", "r²SCAN+rVV10 single point with band energies (10 atoms, 48 k-points, bands at 44 k-points): 16 s on 4 vCPUs (AMD EPYC).", "Together these used 46 vCPU-minutes."]}}